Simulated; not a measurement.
{"formula": "Ge3As2Te6", "space_group": "R-3m", "property": "a calculation that gave no result", "of": {"calculation": "the electrons' response", "settings": {"functional": "hse06"}}, "method": {"name": "the electrons' response in HSE06, for the crystal as relaxed in r²SCAN+rVV10", "program": "dft"}, "notes": ["The remaining notes are on the crystal's structure and ground state.", "The ground state's two gaps alone don't show whether spin–orbit coupling has inverted the bands.", "With spin–orbit coupling a gap in r²SCAN+rVV10 is usually too narrow, unless the bands are inverted, so it needn't be nearer the real one than the gap without."], "caution": "The crystal's structure or ground state is in some doubt; see the notes after the results.", "structure": {"cell": {"a": 4.131, "c": 60.533}, "sites": [["Ge", "3a", 0, 0, 0], ["Ge", "6c", 0, 0, 0.2755], ["As", "6c", 0, 0, 0.4498], ["Te", "6c", 0, 0, 0.0859], ["Te", "6c", 0, 0, 0.1916], ["Te", "6c", 0, 0, 0.362]], "relaxed_in": "r²SCAN+rVV10", "starting_structure": "a calculated one from the Materials Project"}, "ground_state": {"method": "r²SCAN+rVV10", "program": "dft", "energy_above_hull_meV_per_atom": 33, "magnetic_order": "none"}, "notes_on_the_results": {"notes": ["It was stopped before it finished.", "The remaining notes are on the crystal's structure and ground state.", "In r²SCAN+rVV10, a gap as narrow as this crystal's is often half the real one, or less."]}, "run_times": {"this_calculation": ["HSE06 single point (11 atoms, 49 k-points): 57 s on 16 vCPUs (AMD EPYC).", "HSE06 DFPT permittivity and Born charges with their ground state, unfinished (11 atoms, 49 k-points): 5.0 h on 16 vCPUs (AMD EPYC).", "Together these used 80 vCPU-hours."]}}